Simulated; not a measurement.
{"formula": "EuAu5Ga", "space_group": "I-4m2", "property": "plasma frequency and Fermi velocity", "method": {"name": "r²SCAN", "program": "The DFT code and BoltzTraP2 26.3.1", "known_error": "In our tests on 28 metals, its plasma frequencies missed the measured ones by 13% in the median and were mostly too high, most of all in the magnets Fe and FeSn, at 1.7 and 2.6 times the measured."}, "notes": ["BoltzTraP2 interpolated the bands from 943 irreducible k-points. The sums over the Fermi surface are at 300 K, without spin–orbit coupling. The plasma frequency is Drude's, unscreened. All electrons are taken to have one mean free path λ, which isn't calculated. Correlations that make electrons heavier are left out.", "These are the figures of the magnetic order that is given, and can change much with that order.", "The remaining notes are on the crystal's structure and ground state.", "r²SCAN puts Eu's filled 4f levels too high, which narrows the gap of a compound of divalent Eu or closes it, and its volume can be 5% too small.", "r²SCAN can choose the wrong magnetic order in a metal."], "caution": "The crystal's structure or ground state is in some doubt; see the notes after the results.", "structure": {"cell": {"a": 7.176, "c": 5.302}, "sites": [["Eu", "2a", 0, 0, 0], ["Au", "2c", 0, 0.5, 0.25], ["Au", "8g", 0.3051, 0.3051, 0], ["Ga", "2d", 0, 0.5, 0.75]], "relaxed_in": "r²SCAN", "starting_structure": "a calculated one, made by putting other elements into a structure from the Materials Project or the Crystallography Open Database and relaxing it with the learned potential PET-OMat"}, "values": {"plasma_frequency_eV": 3.98, "rms_fermi_velocity_1e5_m_per_s": 5.56, "resistivity_times_mean_free_path_1e-16_ohm_m2": 19.3, "lowest_plasma_frequency_eV": 3.92, "highest_plasma_frequency_eV": 4.01, "resistivity_times_mean_free_path_along_best_axis_1e-16_ohm_m2": 18.7, "resistivity_times_mean_free_path_along_worst_axis_1e-16_ohm_m2": 20.4, "spin_polarisation_of_current_percent": -21}, "ground_state": {"method": "r²SCAN", "program": "dft", "energy_above_hull_meV_per_atom": 5, "magnetic_order": "ferromagnetic", "kind_of_order_is_decided_in_this_method": false}, "notes_on_the_results": {"notes": ["The plasma frequency is 4.01 eV in the ab plane and 3.92 along c, with a root mean square of 3.98.", "The resistivity times λ is 18.7 × 10⁻¹⁶ Ω m² in the ab plane and 20.4 along c, with a harmonic mean of 19.3.", "The mean plasma frequency is 2.50 eV for the majority spin and 3.10 eV for the minority spin, which add in squares. In these sums the two spins have 0.23 and 0.15 states per eV and atom, with root-mean-square velocities of 4.50 and 6.84 × 10⁵ m/s. With one relaxation time, the current's spin polarisation is 21%, in favour of the minority spin.", "The remaining notes are on the crystal's structure and ground state.", "The magnetic order is undecided, since the lowest states are too close to rank with confidence.", "Spin–orbit coupling takes the ground state's density of states at the Fermi level from 0.41 to 0.62 per eV per atom. So large a change may come from a sharp peak, and is then unreliable."]}, "run_times": {"this_property": ["r²SCAN single point with band energies, 8 runs (7 atoms, 768 k-points, spin-polarised): from 14 s (bands at 75 k-points) to 2.7 min (bands at 320 k-points) on 16 vCPUs, summing to 6.7 min.", "BoltzTraP2, band interpolation and Boltzmann transport, 4 runs (7 atoms, 16 bands): from 26 s (405 irreducible k-points) to 36 s (943 irreducible k-points) on 4 vCPUs (Intel Xeon), summing to 2.0 min.", "Together these used 1.9 vCPU-hours."]}}